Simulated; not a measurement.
{"formula": "KS2F9", "space_group": "P-1", "property": "spin–orbit splittings at the band edges", "method": {"name": "r²SCAN with spin–orbit coupling", "program": "dft", "known_error": "In our tests on 11 semiconductors with no atom heavier than tellurium, r²SCAN's split-off energies were typically 5% under the measured ones (in Carrier and Wei, arXiv:cond-mat/0403409), while its gaps are usually too narrow, and its spin splittings have had only one test against measurement (Sakano et al., arXiv:1205.3005)."}, "notes": ["The bands, and so the gap, were made self-consistent with spin–orbit coupling, with no atom moved.", "The crystal has an inversion, which with time reversal keeps every level twofold, so no band's spins are split.", "Coordinates of k are in the reciprocal axes of the conventional cell.", "The remaining notes are on the crystal's structure and ground state.", "The gap of a halide in r²SCAN+rVV10 is typically 25 to 35% too narrow, by our tests."], "values": {"r²SCAN_gap_without_the_coupling_eV": 4.29, "r²SCAN_gap_with_the_coupling_eV": 4.29, "valence_top_at": "zone-boundary point k = (0.5, −0.5, 0)", "conduction_bottom_at": "near k = (0.42, 0.17, −0.33)", "valence_spin_splitting_meV": 0, "valence_spin_splitting_coefficient_α_eV_Å": 0, "conduction_spin_splitting_meV": 0, "conduction_spin_splitting_coefficient_α_eV_Å": 0}, "structure": {"cell": {"a": 4.531, "b": 8.598, "c": 9.248, "alpha": 107.42, "beta": 90.85, "gamma": 98.88}, "sites": [["K", "2i", 0.1774, 0.2942, 0.0276], ["S", "2i", 0.1008, 0.4039, 0.6897], ["S", "2i", 0.4045, 0.9508, 0.7163], ["F", "2i", 0.1036, 0.724, 0.4584], ["F", "2i", 0.0729, 0.4398, 0.3257], ["F", "2i", 0.1654, 0.6331, 0.2073], ["F", "2i", 0.1445, 0.9397, 0.8546], ["F", "2i", 0.2792, 0.5442, 0.8846], ["F", "2i", 0.2282, 0.2322, 0.7282], ["F", "2i", 0.3151, 0.0378, 0.3908], ["F", "2i", 0.3945, 0.919, 0.1473], ["F", "2i", 0.4947, 0.7897, 0.7367]], "relaxed_in": "r²SCAN+rVV10", "starting_structure": "a guess, made by putting other elements into another crystal's structure, and relaxing or resizing it with learned potentials"}, "ground_state": {"method": "r²SCAN+rVV10", "program": "dft", "energy_above_hull_meV_per_atom": 41, "magnetic_order": "none"}, "notes_on_the_results": {"notes": ["Without the coupling, neither edge is a threefold level that lies clear of the other bands, so no split-off energy is given."]}, "run_times": {"this_property": ["r²SCAN single point (24 atoms, 36 k-points): 20 s on 4 vCPUs (Intel Xeon).", "r²SCAN single point (24 atoms, 112 k-points): 17 s on 16 vCPUs (Intel Xeon).", "r²SCAN single point with band energies, 2 runs (24 atoms, 36 k-points): 12 s (bands at 47 k-points) and 16 s (bands at 138 k-points) on 16 vCPUs (Intel Xeon).", "r²SCAN+SOC single point with band energies (24 atoms, 36 k-points, with a search for the band edges over many further k-points): 28 s on 16 vCPUs (Intel Xeon).", "Together these used 21 vCPU-minutes."]}}